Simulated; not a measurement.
{"formula": "Sc2GeTe4", "space_group": "C2/m", "property": "Bader charges", "method": {"name": "r²SCAN+rVV10, with Bader's analysis of the density", "program": "our DFT code", "known_error": "In our tests on over 100 crystals, our DFT code's and VASP's mean charges of an element differed by 0.01 e in the median, and by about 0.3 e at most, in perchlorates, where our DFT code's match a calculation with all the electrons."}, "notes": ["Sites are numbered by element in the order of the structure's list, and are given only where an element's atoms differ by 0.05 e or more.", "A Bader charge is not an oxidation state: in a salt it's usually smaller, and in an alloy it also counts how the atoms share the space.", "Our own script averages the atoms' charges, and gives any maximum of the density on a bond between two like atoms of a non-metal or metalloid to those atoms.", "The values leave out spin–orbit coupling.", "The remaining notes are on the crystal's structure and ground state.", "With spin–orbit coupling a gap in r²SCAN+rVV10 is usually too narrow, so it needn't be nearer the real one than the gap without."], "caution": "The crystal's structure or ground state is in some doubt; see the notes after the results.", "values": {"mean_charges_e": {"Sc": 1.68, "Ge": 0.53, "Te": -0.97}, "charges_of_unlike_sites_e": {"Te1": -1.0, "Te2": -0.94}, "mean_basin_volumes_Å3": {"Sc": 11.9, "Ge": 19.8, "Te": 40.7}}, "structure": {"cell": {"a": 15.413, "b": 4.14, "c": 7.206, "beta": 116.28}, "sites": [["Sc", "4i", 0.2593, 0, 0.278], ["Ge", "2a", 0, 0, 0], ["Te", "4i", 0.121, 0, 0.4558], ["Te", "4i", 0.3653, 0, 0.0246]], "relaxed_in": "r²SCAN+rVV10", "starting_structure": "a calculated one from the Alexandria database"}, "ground_state": {"method": "r²SCAN+rVV10", "program": "our DFT code", "energy_above_hull_meV_per_atom": 52, "magnetic_order": "none"}, "notes_on_the_results": {"notes": ["The remaining notes are on the crystal's structure and ground state.", "In r²SCAN+rVV10, a gap as narrow as this crystal's is often half the real one, or less."]}, "run_times": {"this_property": ["Our DFT code, r²SCAN+rVV10 single point with Bader charges (7 atoms, 200 k-points): 31 s on 4 vCPUs (Intel Xeon)."]}}